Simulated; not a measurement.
{"formula": "LaCo2SnN", "space_group": "Cmcm", "property": "magnetic ground state among collinear orders", "method": {"name": "r²SCAN", "program": "dft", "known_error": "On metals of V to Ni other than oxides and halides in our tests, it told rightly whether a magnet has a net moment or is an antiferromagnet in 82 of 96, made strong magnets' net moments 14% too large on average, and gave moments to 13 of 22 that have no magnetic order. Its competing phases and elements may have used any of our builds. Put on one zero, their energies agreed within 0.13 meV per atom in nine of ten, but about one magnetic run in fifty ended in another state."}, "notes": ["The moments are spins alone, and a site's is that within a sphere whose radius is about 0.4 of its atom's shortest bond.", "The values with spin–orbit coupling rest on a further run, with no atom moved and the spins started along c. All the others leave it out.", "Plain r²SCAN's moments in the antiferromagnetic metals that we tested were about right where the measured ones are large, but 1 to 2 μB too high where those are about 2 μB or less. Plain r²SCAN also gives moments, small or large, to many metals that have no magnetic order.", "r²SCAN puts the magnetic metals Cr, Fe and Co too low in energy beside many of their compounds, so this crystal's energy above the hull may be too high."], "caution": "Some of these results are doubtful; see the notes after them.", "structure": {"cell": {"a": 4.048, "b": 11.722, "c": 6.971}, "sites": [["La", "4c", 0, 0.4464, 0.25], ["Co", "8f", 0, 0.1462, 0.0587], ["Sn", "4c", 0, 0.7263, 0.25], ["N", "4a", 0, 0, 0]], "relaxed_in": "r²SCAN", "starting_structure": "a calculated one from the Alexandria database"}, "values": {"magnetic_order": "antiferromagnetic", "kind_of_order_is_decided_in_this_method": true, "net_moment_μB_per_formula_unit": 0.0, "site_moments_μB": {"Co": [1.11, -1.11]}, "with_spin_orbit": {"sizes_of_spin_moments_μB": {"Co": 1.11}}, "without_it_on_the_same_k_points": {"sizes_of_spin_moments_μB": {"Co": 1.11}}, "list_of_orders": [{"order": "the ground state's order (spins opposed in none of the Co–Co pairs at 2.61 Å, none at 3.31 Å and all at 3.48 Å)", "energy_meV_per_magnetic_atom": -61}, {"order": "spins opposed in none of the Co–Co pairs at 2.61 Å, half at 3.31 Å and all at 3.48 Å", "energy_meV_per_magnetic_atom": -57}, {"order": "spins opposed in all of the Co–Co pairs at 2.61 Å, none at 3.31 Å and all at 3.48 Å", "energy_meV_per_magnetic_atom": -40}, {"order": "spins opposed in all of the Co–Co pairs at 2.61 Å, half at 3.31 Å and all at 3.48 Å", "energy_meV_per_magnetic_atom": -32}, {"order": "parallel spins (0.6 μB on Co)", "energy_meV_per_magnetic_atom": 0}]}, "ground_state": {"method": "r²SCAN", "program": "dft", "energy_above_hull_meV_per_atom": 105}, "notes_on_the_results": {"notes": ["By their coarse meshes of k-points, the list's energies can be several meV off.", "Spins are parallel out to 3.27 Å, and opposed in all of the Co–Co pairs at 3.52 Å and in none at 4.05 Å. The spins form (010) layers 2.4 to 3.4 Å apart, two up and two down. The pairs that N bridges at over 140° are Co–N–Co at 3.52 Å (180°), all opposed.", "This is the lowest state found from 15 collinear starts. The list's distances and energies, per Co, are from rougher runs with fewer k-points, on the structure relaxed from parallel spins. With the two compared states relaxed and with the full k-points, this state lies 73 meV per Co below parallel spins. The list leaves out further states, from −29 up."]}}